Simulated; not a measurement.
{"reaction": "SnMe3(NHEt) → SnHMe3 + HN=CHMe", "what": "β-Hydride elimination from NHEt in (ethylamido)trimethyltin, in the gas", "ligands": {"Me": "methyl", "NHEt": "ethylamido"}, "about": "Each species is calculated as one uncharged molecule in vacuum, in its lowest form found, whatever its form in a real solid, liquid or vapour. Molecules are chosen to fill series, and some have never been made.", "series": ["β-Hydride elimination from NHEt in MMe3(NHEt), in the gas", "β-Hydride elimination from X in SnMe3X, in the gas"], "method": {"program": "The DFT code, in Gaussian basis sets, with all electrons and scalar relativity (X2C).", "structures": "Shapes, conformers and spins were searched with the learned potential OrbMol-v2. The lowest few of each spin were then relaxed in PBE0-D3(BJ), which also gave the harmonic vibrations. That used x2c-TZVPPall on C and H, and the energies' basis on other atoms.", "energies": "Single points on those structures, each with a search for lower electronic states, in x2c-TZVPPall (quadruple zeta from K on) with added diffuse functions, and with no counterpoise correction. Open shells are unrestricted, and so is a singlet where that lowers it. Each species has the spin that is lowest in ωB97M-V, which is the main method. ωB97M(2) is a double hybrid.", "CCSD(T)": "On restricted Hartree–Fock orbitals, in x2c-TZVPPall, plus MP2's change on going to x2c-QZVPPall with added diffuse functions. Hf to Hg instead have cc-pwCVTZ-PP and cc-pwCVQZ-PP, with core potentials. The valence is correlated, with any shells just under it, and the rest is frozen. It isn't extrapolated to a complete basis.", "thermal_terms": "An ideal gas at 1 bar, of rigid rotors with PBE0-D3(BJ)'s unscaled harmonic vibrations. The entropy of modes under about 100 cm⁻¹ is damped by Grimme's formula. Only one conformer counts, so entropies and free energies of floppy molecules are rough. All the methods share these terms, and the spin–orbit shift.", "charges_and_bond_orders": "Intrinsic charges and spin populations come from the DFT code's own form of intrinsic atomic orbitals, and bond orders are Wiberg–Mayer indices in similar orbitals.", "spin_orbit_coupling": "Its shift is that of self-consistent two-component PBE0, in a triple-zeta basis with spin–orbit core potentials on heavy atoms. A light degenerate radical has its first-order lowering instead, and a free F, Cl or Br atom has its hydride's shift plus that lowering (an atom's from the DFT code's built-in PBE atom)."}, "check_against_measurements": "This kind of step is unchecked, as the check had no such case. On 16 measured enthalpies of reductive elimination (of H2, CH4, SiH4 or a halogen, mostly from groups 13 and 14), ωB97M-V is off by a mean of 11 kJ/mol (3.7%), and passes the marks that were set beforehand.", "check_of_the_search": "Of 139 random reactions that were searched again, with 2.5 times the effort and other random starts, 0 of 263 species and 2 of 32 saddles came out over 4 kJ/mol lower. The largest fall in a barrier was 41 kJ/mol (13%). The reaction enthalpies moved by a mean of 0.1 kJ/mol (0.04%). That leaves out 1 whose repeat hadn't ended.", "products_less_reactants": {"enthalpy_at_298_K_kJ_per_mol": {"ωB97M-V": 84.5, "PBE0-D3(BJ)": 92.6, "r²SCAN-D4": 86.7, "ωB97M(2)": 87.2, "CCSD(T)": 86.5}, "agreement": "The 5 values agree on its sign. They span 8 kJ/mol, or 10% of ωB97M-V's.", "its_parts_kJ_per_mol": {"ωB97M-V electronic energy": 101.4, "spin–orbit shift": -0.1, "PBE0-D3(BJ) zero-point energy": -17.3, "heating to 298 K": 0.5}, "PBE0-D3(BJ)_entropy_at_298_K_J_per_mol_K": 152, "ωB97M-V_Gibbs_energy_at_1_bar_kJ_per_mol": {"298 K": 39, "500 K": 6, "700 K": -27}, "D3(BJ)_dispersion's_part_of_PBE0's_value_kJ_per_mol": 13.4}, "barrier": {"path": "One step, in the reactant's spin, in which a hydrogen moves from the ligand's β carbon to the centre, through a four-membered ring. No other mechanism was searched, and one may be faster.", "search": "It's the lowest found in 16 tries with the learned potential OrbMol-v2, refined in PBE0-D3(BJ). Only the potential's own saddle, which lies close by, was followed downhill to both sides.", "check_against_measurements": "This reaction counts as unchecked, as the check had too few cases like it. A check on 9 measured activation energies (of β-hydride elimination from alkyls of B, Al and Ga, and of the decay of SiH4, Si2H6 and GeH4) missed its marks, as only 5 gave a saddle in PBE0. With ωB97M-V added for such saddles, 9 of the same cases give one, and ωB97M-V is off by a mean of 10 kJ/mol (6.3%), and most on Si2H6, whose saddle lies under its products. Its changes between like molecules are 83% off, and too few are clear for a verdict.", "from_the_separate_reactants_to_the_saddle_without_tunnelling": {"enthalpy_at_298_K_kJ_per_mol": {"ωB97M-V": 241.8, "PBE0-D3(BJ)": 233.3, "r²SCAN-D4": 219.3, "ωB97M(2)": 245.6, "CCSD(T)": 244.8}, "agreement": "The 5 values agree on its sign. They span 26 kJ/mol, or 11% of ωB97M-V's.", "its_parts_kJ_per_mol": {"ωB97M-V electronic energy": 258.9, "spin–orbit shift": 0.0, "PBE0-D3(BJ) zero-point energy": -15.7, "heating to 298 K": -1.5}, "PBE0-D3(BJ)_entropy_at_298_K_J_per_mol_K": -15, "ωB97M-V_Gibbs_energy_at_1_bar_kJ_per_mol": {"298 K": 246, "500 K": 248, "700 K": 248}, "D3(BJ)_dispersion's_part_of_PBE0's_value_kJ_per_mol": -0.8}, "saddle_in_PBE0-D3(BJ)": {"imaginary_wavenumber_cm⁻¹": 804, "breaking": [{"bond": "C–H", "length_Å": 1.463, "order": 0.41}, {"bond": "Sn–N", "length_Å": 2.424, "order": 0.26}], "forming": [{"bond": "Sn–H", "length_Å": 1.934, "order": 0.35}], "moving_hydrogen's_intrinsic_charge_e": -0.13, "centre's_intrinsic_charge_e": 1.3, "atoms_Å": "Sn 0.000 0.000 0.000; C -1.380 -1.523 0.748; H -0.952 -2.003 1.632; H -1.549 -2.282 -0.017; H -2.334 -1.069 1.016; C -0.027 1.572 1.449; H -0.796 2.294 1.176; H 0.939 2.072 1.475; H -0.265 1.159 2.430; C 1.731 -1.066 -0.649; H 1.837 -2.001 -0.099; H 1.622 -1.284 -1.712; H 2.607 -0.435 -0.517; C -1.513 2.144 -2.772; C -0.429 1.249 -2.240; N 0.642 1.725 -1.576; H -1.857 2.839 -2.005; H -1.086 2.729 -3.593; H -2.366 1.579 -3.150; H -0.204 0.414 -2.910; H -1.276 0.407 -1.395; H 0.421 2.629 -1.168"}}, "rates": {"method": "Transition-state theory for this one path, with no tunnelling or recrossing. It's capped where the step or its reverse would outrun the collisions of hard spheres 5 Å across. It's the forward rate alone, in the high-pressure limit, so a small molecule at a reactor's pressure can be far slower, and a surface far faster. The rates aren't checked against measurements, and an error of 10 kJ/mol changes one 8-fold at 300 °C. The methods share their entropies, whose error can be tenfold too, and isn't in the spread.", "200 °C": {"log10_of_the_rate_per_s": {"ωB97M-V": -14.3, "PBE0-D3(BJ)": -13.4, "r²SCAN-D4": -11.8, "ωB97M(2)": -14.7, "CCSD(T)": -14.7}, "spread_across_methods_in_powers_of_ten": 2.9, "in_ωB97M-V": {"set_by": "the saddle", "ΔH_kJ_per_mol": 242, "log10_of_the_prefactor_of_exp(−ΔH/RT)_per_s": 12.3}}, "300 °C": {"log10_of_the_rate_per_s": {"ωB97M-V": -9.5, "PBE0-D3(BJ)": -8.7, "r²SCAN-D4": -7.5, "ωB97M(2)": -9.9, "CCSD(T)": -9.8}, "spread_across_methods_in_powers_of_ten": 2.4, "in_ωB97M-V": {"set_by": "the saddle", "ΔH_kJ_per_mol": 241, "log10_of_the_prefactor_of_exp(−ΔH/RT)_per_s": 12.5}}, "400 °C": {"log10_of_the_rate_per_s": {"ωB97M-V": -6.1, "PBE0-D3(BJ)": -5.5, "r²SCAN-D4": -4.4, "ωB97M(2)": -6.4, "CCSD(T)": -6.4}, "spread_across_methods_in_powers_of_ten": 2.0, "in_ωB97M-V": {"set_by": "the saddle", "ΔH_kJ_per_mol": 241, "log10_of_the_prefactor_of_exp(−ΔH/RT)_per_s": 12.6}}}, "species": [{"species": "SnMe3(NHEt)", "name": "(ethylamido)trimethyltin", "formula": "C5H15NSn", "spin": "singlet", "starts_relaxed": {"by the learned potential": 32, "by DFT, until clearly higher": 3}, "in_PBE0-D3(BJ)": {"bonds_to_the_centre": [{"ligand": "Me", "count": 1, "distances_Å": {"Sn–C": 2.154}, "bond_order": 0.83, "relaxed_force_constant_N_per_m": 204, "ligand's_intrinsic_charge_e": -0.31}, {"ligand": "Me", "count": 2, "distances_Å": {"Sn–C": 2.14}, "bond_order": 0.88, "relaxed_force_constant_N_per_m": 217, "ligand's_intrinsic_charge_e": -0.29}, {"ligand": "NHEt", "count": 1, "distances_Å": {"Sn–N": 2.04}, "bond_order": 0.82, "relaxed_force_constant_N_per_m": 254, "ligand's_intrinsic_charge_e": -0.39}], "angles_degrees": {"C–Sn–C": [110, 111, 113], "C–Sn–N": [104, 105, 113]}, "centre's_charge_e": {"intrinsic": 1.28, "Bader": 1.75}, "dipole_moment_D": 0.79, "highest_filled_level_eV": -6.07, "orbital_gap_eV": 5.69, "zero_point_energy_kJ_per_mol": 498.3, "entropy_at_298_K_J_per_mol_K": 479, "strongest_harmonic_infrared_bands_[cm⁻¹,km/mol]": [[472, 70], [777, 154], [1150, 88], [3003, 67], [3111, 81]], "atoms_Å": "Sn 0.000 0.000 0.000; C -1.938 -0.906 0.253; H -1.942 -1.545 1.137; H -2.190 -1.512 -0.617; H -2.699 -0.134 0.374; C 0.637 0.938 1.815; H -0.080 1.703 2.113; H 1.609 1.406 1.668; H 0.714 0.205 2.618; C 1.397 -1.439 -0.750; H 1.570 -2.224 -0.014; H 1.013 -1.899 -1.661; H 2.343 -0.948 -0.975; C -1.743 1.047 -3.125; C -0.272 1.227 -2.780; N 0.016 1.497 -1.386; H -2.178 0.211 -2.571; H -2.311 1.945 -2.867; H -1.883 0.858 -4.192; H 0.140 2.036 -3.397; H 0.280 0.328 -3.074; H -0.438 2.346 -1.079"}}, {"species": "SnHMe3", "name": "hydridotrimethyltin", "formula": "C3H10Sn", "spin": "singlet", "starts_relaxed": {"by the learned potential": 16, "by DFT, until clearly higher": 1}, "in_PBE0-D3(BJ)": {"bonds_to_the_centre": [{"ligand": "H", "count": 1, "distances_Å": {"Sn–H": 1.722}, "bond_order": 0.92, "relaxed_force_constant_N_per_m": 208, "ligand's_intrinsic_charge_e": -0.17}, {"ligand": "Me", "count": 3, "distances_Å": {"Sn–C": 2.146}, "bond_order": 0.89, "relaxed_force_constant_N_per_m": 214, "ligand's_intrinsic_charge_e": -0.29}], "angles_degrees": {"C–Sn–C": [110], "C–Sn–H": [109]}, "centre's_charge_e": {"intrinsic": 1.03, "Bader": 1.55}, "dipole_moment_D": 0.58, "highest_filled_level_eV": -7.83, "orbital_gap_eV": 7.56, "zero_point_energy_kJ_per_mol": 300.8, "entropy_at_298_K_J_per_mol_K": 370, "strongest_harmonic_infrared_bands_[cm⁻¹,km/mol]": [[513, 147], [765, 155], [787, 101], [1889, 217], [3155, 43]], "atoms_Å": "Sn 0.000 0.000 0.000; H -1.042 -1.278 0.495; C 1.783 -0.826 -0.864; H 2.446 -0.023 -1.187; H 1.535 -1.443 -1.728; H 2.308 -1.441 -0.134; C -1.004 1.217 -1.455; H -1.919 1.633 -1.033; H -0.357 2.038 -1.764; H -1.262 0.625 -2.333; C 0.515 1.197 1.705; H -0.380 1.625 2.156; H 1.028 0.592 2.452; H 1.176 2.009 1.400"}}, {"species": "HN=CHMe", "name": "ethanimine", "formula": "C2H5N", "smiles": "CC=N", "spin": "singlet"}], "run_times": ["search over shapes, conformers and spins, with the learned potential OrbMol-v2, 3 runs (8 to 22 atoms): 26 to 176 s each on 4 vCPUs (AMD EPYC).", "PBE0-D3(BJ) relaxations and vibrations, in the DFT code (22 atoms): 466 s on 8 vCPUs (AMD EPYC).", "single points in four functionals, with PBE0's charges and bond orders, in the DFT code, 2 runs (22 atoms): 160 to 173 s each on 8 vCPUs (AMD EPYC).", "PBE0-D3(BJ) relaxations and vibrations, in the DFT code, 2 runs (8 to 14 atoms): 80 to 156 s each on 4 vCPUs (AMD EPYC).", "single points in four functionals, with PBE0's charges and bond orders, in the DFT code, 2 runs (8 to 14 atoms): 29 to 93 s each on 4 vCPUs (AMD EPYC).", "PBE0 single points without and with spin–orbit coupling, in the DFT code, 2 runs (22 atoms): 12 to 15 s each on 8 vCPUs (AMD EPYC).", "CCSD(T) in a triple-zeta basis, and MP2 in a quadruple-zeta one, in the DFT code, 2 runs (22 atoms): 244 to 313 s each on 32 vCPUs (AMD EPYC, Intel Xeon).", "PBE0 single points without and with spin–orbit coupling, in the DFT code, 2 runs (8 to 14 atoms): 8 to 12 s each on 4 vCPUs (AMD EPYC).", "CCSD(T) in a triple-zeta basis, and MP2 in a quadruple-zeta one, in the DFT code (14 atoms): 51 s on 16 vCPUs (AMD EPYC).", "CCSD(T) in a triple-zeta basis, and MP2 in a quadruple-zeta one, in the DFT code (8 atoms): 14 s on 8 vCPUs (AMD EPYC).", "search for the saddle point, with the learned potential OrbMol-v2 (22 atoms): 387 s on 4 vCPUs (AMD EPYC).", "PBE0-D3(BJ) saddle search and vibrations, in the DFT code (22 atoms): 154 s on 8 vCPUs (AMD EPYC)."]}